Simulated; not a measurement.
{"formula": "Ba5TeSe4", "space_group": "Immm", "property": "Seebeck coefficient against doping and temperature", "of": {"carriers": "electrons"}, "method": {"name": "Boltzmann equation at a constant relaxation time, on HSE06's bands with spin–orbit coupling, as our own script fitted them to its levels and r²SCAN's", "program": "The DFT code and BoltzTraP2 26.3.1", "known_error": "In our only tests with gaps over 1 eV in r²SCAN, on three oxides and TiCoSb, whose gaps reach 2.2 eV, it fell short of all 14 measured coefficients, typically by a third. Our checks add no k-points between the lines that a note describes, so a value can occasionally be off by several times what they show, above all where many bands cross near an edge, as in a supercell."}, "notes": ["Each mass is that of one parabolic band with as many electrons and the same conductivity or Seebeck coefficient.", "The values without an axis are for grains of all orientations side by side.", "While one sign of carrier conducts, the coefficient depends on how the relaxation time changes with energy, and not on its length. The second set of values has scattering in proportion to the density of states, which in doped crystals missed measurements by more, nearly always falling short, and sometimes had the wrong sign.", "The highest power factor is sought among the dopings of 10¹⁷ to 10²¹ per cm³ that give the coefficient the carriers' own sign, and leave the Fermi level within 0.5 eV of the gap.", "Doping only moves the Fermi level in the static crystal's bands, which is crude at 10²¹ per cm³. Phonon drag and polarons are left out, and whether the crystal can be so doped or so heated isn't calculated.", "The remaining notes are on the crystal's structure and ground state.", "The gap in r²SCAN+rVV10 is typically 20 to 30% too narrow, by our tests.", "With spin–orbit coupling a gap in r²SCAN+rVV10 is usually too narrow, so it needn't be nearer the real one than the gap without."], "structure": {"cell": {"a": 4.723, "b": 6.708, "c": 23.667}, "sites": [["Ba", "2a", 0, 0, 0], ["Ba", "4i", 0, 0, 0.1987], ["Ba", "4i", 0, 0, 0.3934], ["Te", "2d", 0.5, 0, 0.5], ["Se", "4j", 0.5, 0, 0.1009], ["Se", "4j", 0.5, 0, 0.2971]], "relaxed_in": "r²SCAN+rVV10", "starting_structure": "a calculated one from the Alexandria database"}, "values": {"net_doping_per_cm3": [1e+18, 1e+19, 1e+20, 1e+21], "seebeck_coefficient_microvolt_per_K": {"300 K": [-491, -295, -120, -32], "600 K": [-581, -384, -196, -61], "900 K": [-636, -438, -245, -87]}, "seebeck_coefficient_with_scattering_by_density_of_states_microvolt_per_K": {"300 K": [-447, -254, -92, -19], "600 K": [-537, -340, -156, -38], "900 K": [-588, -391, -200, -57]}, "seebeck_coefficient_by_axis_microvolt_per_K": {"a": {"300 K": [-496, -300, -122, -31], "600 K": [-582, -385, -195, -61], "900 K": [-634, -436, -243, -87]}, "b": {"300 K": [-491, -295, -119, -31], "600 K": [-579, -381, -192, -60], "900 K": [-632, -434, -242, -87]}, "c": {"300 K": [-485, -289, -118, -34], "600 K": [-583, -386, -200, -63], "900 K": [-641, -443, -251, -88]}}, "conductivity_over_relaxation_time_1e18_per_ohm_m_s": {"300 K": [0.066, 0.66, 6.3, 61], "600 K": [0.064, 0.63, 6.3, 60], "900 K": [0.062, 0.62, 6.2, 60]}, "conductivity_over_relaxation_time_by_axis_1e18_per_ohm_m_s": {"a": {"300 K": [0.067, 0.67, 6.7, 61], "600 K": [0.067, 0.67, 6.6, 61], "900 K": [0.065, 0.65, 6.5, 61]}, "b": {"300 K": [0.073, 0.73, 7.0, 63], "600 K": [0.07, 0.7, 6.8, 63], "900 K": [0.067, 0.67, 6.7, 62]}, "c": {"300 K": [0.058, 0.58, 5.3, 58], "600 K": [0.054, 0.54, 5.3, 57], "900 K": [0.054, 0.54, 5.4, 56]}}, "fermi_level_above_the_conduction_band_bottom_eV": {"300 K": [-0.08, -0.02, 0.07, 0.35], "600 K": [-0.22, -0.1, 0.04, 0.35], "900 K": [-0.38, -0.2, 0.0, 0.33]}, "conductivity_mass_in_electron_masses": {"300 K": [0.43, 0.43, 0.45, 0.46], "600 K": [0.44, 0.44, 0.45, 0.47], "900 K": [0.45, 0.45, 0.46, 0.47]}, "seebeck_mass_in_electron_masses": {"300 K": [0.98, 0.98, 0.97, 1.1], "600 K": [0.99, 0.99, 0.99, 1.0], "900 K": [1.0, 1.0, 1.0, 1.0]}, "highest_power_factor_over_relaxation_time_1e10_W_per_m_K2_s": {"300 K": 9.2, "600 K": 27, "900 K": 50}, "doping_at_that_power_factor_per_cm3": {"300 K": 8e+19, "600 K": 3e+20, "900 K": 5e+20}, "seebeck_coefficient_at_that_power_factor_microvolt_per_K": {"300 K": -137, "600 K": -120, "900 K": -130}, "gap_of_these_bands_eV": 2.36}, "ground_state": {"method": "r²SCAN+rVV10", "program": "dft", "energy_above_hull_meV_per_atom": 14, "magnetic_order": "none"}, "notes_on_the_results": {"notes": ["The bands are r²SCAN's, corrected by a fit to HSE06's own levels at 36 k-points. Near the edges the fit misses a point that is left out of it by about 1 meV, on average.", "The bands have a gap of 2.36 eV, against a gap of 1.98 eV in r²SCAN with spin–orbit coupling.", "Within 0.3 eV of their bottom, the conduction bands have minima at the zone-boundary point k = (0.5, 0, 0.5) (2 valleys), at the zone-boundary point k = (0, 0, 1) (one valley, 0.01 eV higher) and at a point near k = (0.44, 0, 0.01) (2 valleys, 0.12 eV higher). Here k is in the reciprocal axes of the conventional cell. Valleys with a barrier of under 15 meV between them count as one. Where two bands cross, the interpolation can make the crossing look like a valley.", "The sums count the calculated bands' states within 1.2 eV of the band edges, with BoltzTraP2's limit on the Fermi function's argument (fd._FD_XMAX) set to 60. For the second set, our script finds the mean squared velocity at each energy in bins of 0.005 meV, on up to eight randomly shifted k-meshes.", "BoltzTraP2 interpolated the bands from 751 k-points that symmetry leaves distinct, and misses further points near the edges by about 1 meV. The crystal's lattice planes lie up to 11.8 Å apart, so each k-point near a band edge was put on a line of 16 across the zone, at right angles to those planes. As a check, the sums were repeated with lines of half as many, and with a Fourier series that is smoother from one line to the next, each time with other random shifts. That changes the given tables of Seebeck coefficients and conductivities by 2% or less, with a coefficient's size taken as at least 86 μV/K and at most 500."]}, "run_times": {"this_property": ["r²SCAN single point, 2 runs (10 atoms): 10 s (25 k-points) and 22 s (120 k-points) on 4 vCPUs (AMD EPYC).", "r²SCAN single point with band energies, 2 runs (10 atoms, 25 k-points): 12 s (bands at 13 k-points) and 29 s (bands at 59 k-points) on 4 vCPUs (AMD EPYC).", "r²SCAN+SOC single point with band energies, 5 runs (10 atoms, 25 k-points): from 11 s (bands at 6 k-points) to 60 s (bands at 102 k-points) on 16 vCPUs (AMD EPYC), summing to 2.8 min.", "Gaussian-process model of a hybrid's correction to the bands, 3 runs: 2 s each on 4 vCPUs (Intel Xeon), summing to 6 s.", "HSE06+SOC single point with band energies, 2 runs (10 atoms, 15 k-points, light settings): 65 s (bands at 12 k-points) and 87 s (bands at 18 k-points) on 32 vCPUs (AMD EPYC).", "r²SCAN+SOC single point with band energies, 5 runs (10 atoms, 25 k-points): from 1.7 min to 2.9 min (both of those: bands at 104 k-points) on 16 vCPUs (Intel Xeon), summing to 11 min.", "BoltzTraP2, band interpolation and Boltzmann transport, 3 runs (10 atoms, 14 bands): from 24 s (397 irreducible k-points) to 32 s (751 irreducible k-points) on 4 vCPUs (Intel Xeon), summing to 86 s.", "BoltzTraP2, band interpolation and search for valleys (10 atoms, 14 bands, 238 irreducible k-points): 4 s on 4 vCPUs (Intel Xeon).", "Together these used 5.3 vCPU-hours."]}}